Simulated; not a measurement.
{"property": "adsorption energy", "adsorbate": "SO2", "adsorbate_name": "sulfur dioxide", "adsorbate_formula": "O2S", "surface": "a free monolayer of MoS₂", "definition": "The energy of the slab with one adsorbate, less those of the relaxed clean slab and the free adsorbate, so that a negative one means binding. It has no zero-point, thermal or spin–orbit term.", "method": "Plane-wave PAW DFT, with a dipole correction and Gaussian smearing of 0.01 eV, extrapolated to none. r²SCAN+rVV10 relaxed the slabs at a cutoff of 570 eV with a shifted 2×2 mesh. rev-vdW-DF2, RPBE-D3, HSE06-D3 and ωB97M-V are self-consistent single points on those structures, at 510 eV (570 for ωB97M-V). D3 is the dftd3 library's, with zero damping for RPBE and Becke–Johnson damping for HSE06. The free adsorbate is in a box, at Γ. The DFT code's cutoffs are the middle of a smooth edge, and its single points have its search for lower electronic states. The slab's runs have no spin, and that with the adsorbate was tested for a magnetic state.", "slab": "The sheet has the bulk crystal's lattice, and one atom is held so that it can't drift. Its cell has 32 S and 16 Mo, and one adsorbate on one side, which is 0.72 per nm².", "search": "The learned potential PET-MAD with D3 proposed poses from 80 starts and 24 further moves. DFT took a few steps in 10 trials, and went on to relax 4. The search was for the whole molecule, and didn't look for its reactions, whose products may lie much lower. Starts were put in contact, so a barrier may lie between the gas and a structure here.", "known_errors": "Against 9 measured energies of hydrocarbons, N₂ and CO on graphite or graphene, r²SCAN+rVV10 passed our check. It missed them by 0.01 eV on average (3% of their mean), and changes between like cases by 0.02 eV (7%). The other methods' errors in the energies were 6% in rev-vdW-DF2 and 6% in RPBE-D3. None of those adsorbates had S, so this case counts as unchecked. In 76 adsorptions of molecules on silicon and, less often, its oxide and nitride, mostly weak ones, the mean differences from our values corrected to CCSD(T) were 8% (0.05 eV) for r²SCAN+rVV10, 10% for rev-vdW-DF2, 12% for ωB97M-V, 15% for RPBE-D3 and 17% for HSE06-D3. In 70 random cases, two searches that were at least as thorough as this one differed by over 0.05 eV in five (by up to 1.2 eV, or about 50%), and in a sixth only one of them found a minimum with the molecule whole. So a lower structure is missed in a few per cent or more. In 25 cases, 1.3 to 2 times the area moved the energy by 0.02 eV on average (1%), and 0.19 at most. In 27 cases on nine crystalline faces, a slab half as thick again moved it by 0.01 eV on average (1%) and 0.08 at most, but on rutile TiO₂(110) the thickness moved it by up to 0.3 eV (12%).", "adsorption_energy_eV": {"r²SCAN+rVV10": -0.24, "rev-vdW-DF2": -0.22, "RPBE-D3": -0.23, "HSE06-D3": -0.33, "ωB97M-V": -0.24}, "agreement": "The 5 functionals agree on the sign. They span 0.11 eV, or 46% of r²SCAN+rVV10's value.", "in_r²SCAN+rVV10": {"geometry": {"about": "A bond here is a distance within 0.4 Å of the sum of two covalent radii, or 0.3 Å with H.", "binding": "No atom of it is within bonding distance of the surface, and it has no ordinary hydrogen bond.", "pair_that_comes_nearest_to_a_bond_ang": {"adsorbate S to surface S": 3.25}, "height_of_its_lowest_O_over_the_outermost_S_ang": 3.0, "its_most_changed_bonds_free_and_adsorbed_ang": {"S–O": [[1.437, 1.439], [1.437, 1.439]]}, "largest_move_in_the_slab_but_for_H_ang": {"S": 0.01}, "shortest_distance_to_its_periodic_images_ang": 10.54}, "parts_of_the_energy_eV": {"straining_the_slab": 0.0, "straining_the_adsorbate": 0.0, "joining_the_two_in_those_shapes": -0.24}, "rVV10's_term_within_the_whole_eV": -0.16, "bader_charges_e": {"net_on_the_adsorbate's_atoms": -0.04}, "dipole_of_the_free_adsorbate_debye": 1.56, "shift_of_the_vacuum_level_on_adsorption_eV": 0.0, "vibrations": {"about": "Harmonic and unscaled. The slab is fixed. Modes against the surface are rough, and those under 100 cm⁻¹ aren't listed.", "free_per_cm": [1369, 1166, 519], "adsorbed_per_cm": [1352, 1157, 517, 121], "change_of_zero_point_energy_on_adsorption_eV": 0.02}, "structure": {"about": "In Å, from the slab's nearest atom, with z along the outward normal.", "cell_ang": [[12.693, 0.0, 0.0], [-6.346, 10.992, 0.0], [0.0, 0.0, 20.0]], "adsorbate": ["O 0.21 -2.02 3.01", "S -0.41 -0.73 3.14", "O -1.85 -0.65 3.06"], "nearest_atoms_of_the_slab": ["S 0.00 0.00 0.00", "S 1.59 -2.75 0.01", "S -3.18 0.00 0.01", "S -1.59 -2.75 0.01", "Mo 0.00 -1.84 -1.55", "S -1.59 2.75 0.01", "S 0.00 -5.50 0.01", "S 3.17 0.00 0.01", "S -4.76 -2.75 0.01", "Mo -1.59 0.91 -1.55"]}}, "orbital_levels_from_the_vacuum_eV": {"about": "A thin slab's edges differ from a thick crystal's, and may be those of either face. An empty level within 1.2 eV of the vacuum is left out.", "r²SCAN+rVV10": {"clean_slab_over_the_whole_zone": {"highest_filled": -6.16, "lowest_empty": -4.4}, "free_adsorbate": {"highest_filled": -8.32, "lowest_empty": -4.34}, "clean_slab_on_the_mesh": {"highest_filled": -6.19, "lowest_empty": -4.34}, "with_the_adsorbate_on_the_mesh": {"highest_filled": -6.18, "lowest_empty": -4.34, "shares_of_those_on_the_adsorbate": [0.01, 0.01]}}, "HSE06": {"clean_slab_over_the_whole_zone": {"highest_filled": -6.38, "lowest_empty": -4.23}, "free_adsorbate": {"highest_filled": -9.21, "lowest_empty": -3.88}, "clean_slab_on_the_mesh": {"highest_filled": -6.44, "lowest_empty": -4.16}, "with_the_adsorbate_on_the_mesh": {"highest_filled": -6.43, "lowest_empty": -4.15, "shares_of_those_on_the_adsorbate": [0.0, 0.0]}}}, "runs_below": "They are those on the slab with its adsorbate, and any that ran out of memory. The references' had like inputs, and are left out with their warnings. The first steps were stopped after six on purpose, which the DFT code can call a failure.", "run_times": ["search for poses with the learned potential PET-MAD-S 1.6.0 and D3 (51 atoms): 489 s on 16 vCPUs (AMD EPYC).", "r²SCAN+rVV10 first steps from several poses in the DFT code, 3 runs (51 atoms): 160 to 985 s each on 8 vCPUs (AMD EPYC, Intel Xeon).", "r²SCAN+rVV10 relaxation, 4 runs (51 atoms): 28 to 258 s each on 8 vCPUs (AMD EPYC, Intel Xeon).", "r²SCAN+rVV10 forces at displaced structures, for vibrations, in the DFT code (51 atoms): 556 s on 8 vCPUs (AMD EPYC).", "r²SCAN+rVV10 single point, 2 runs (51 atoms): 291 to 471 s each on 8 vCPUs (AMD EPYC).", "rev-vdW-DF2 and RPBE single points (51 atoms): 35 s on 8 vCPUs (AMD EPYC).", "HSE06 single point (51 atoms): 574 s on 8 vCPUs (AMD EPYC).", "ωB97M-V single point (51 atoms): 1,824 s on 8 vCPUs (AMD EPYC)."]}